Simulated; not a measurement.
{"formula": "BaZnF4", "space_group": "I4/mcm", "property": "relaxed structure and formation energy", "method": {"name": "r²SCAN", "program": "dft", "known_error": "On oxides and halides in our tests, it missed measured formation enthalpies by 0.07 eV per atom and volumes by 1% on average. Its competing phases and elements may have used any of our builds. Put on one zero, their energies agreed within 0.13 meV per atom in nine of ten, but about one magnetic run in fifty ended in another state."}, "notes": ["A learned potential took the relaxation's first steps, and DFT finished it. No distortion of lower symmetry was looked for, except any that an order of spins or orbitals brings, so the crystal may be unstable against one.", "The hull is built from a list of measured and predicted phases of these elements, in the same method. Most of those were relaxed by a learned potential and then loosely by DFT, which in a few left the potential's cell as it was.", "The formation energy is relative to bcc Ba, hcp Zn and F₂ molecules.", "The gap of a halide in r²SCAN is typically 25 to 35% too narrow, by our tests."], "structure": {"cell": {"a": 5.925, "c": 11.26}, "sites": [["Ba", "4a", 0, 0, 0.25], ["Zn", "4d", 0, 0.5, 0], ["F", "16l", 0.168, 0.668, 0.1187]], "relaxed_in": "r²SCAN", "before_relaxation": {"source": "a calculated one from the Open Quantum Materials Database", "space_group": "I4/mcm", "cell": {"a": 5.914, "c": 10.914}, "sites": [["Ba", "4a", 0, 0, 0.25], ["Zn", "4d", 0, 0.5, 0], ["F", "16l", 0.1714, 0.6714, 0.1205]]}}, "values": {"formation_energy_eV_per_atom": -3.307, "energy_above_hull_meV_per_atom": 104, "cohesive_energy_eV_per_atom": 4.48, "band_gap_eV": 5.1, "gap_is_direct": true, "least_direct_gap_eV": 5.1, "density_g_per_cm3": 4.68, "volume_Å3_per_atom": 16.47, "magnetic_order": "none", "dimensions_of_bonding": 3, "is_polar": false, "nearest_neighbours_Å": {"Zn–F": 1.94, "Ba–F": 2.65}, "neighbours": {"Ba": "8 F at 2.65 Å [BaF₈ square antiprism]", "Zn": "4 F at 1.94 Å [ZnF₄ square]", "F": "1 Zn at 1.94 Å and 2 Ba at 2.65 Å"}, "lowest_mixture_of_other_formulas": [{"formula": "Ba6Zn7F26", "space_group": "C2/m", "share_of_atoms": 0.929, "formation_energy_eV_per_atom": -3.351, "structure_is_from": "the Materials Project"}, {"formula": "BaF2", "space_group": "Fm-3m", "share_of_atoms": 0.071, "formation_energy_eV_per_atom": -4.183, "structure_is_from": "the Materials Project"}], "energy_above_that_mixture_meV_per_atom": 104}, "measured": ["Measured on BaZnF4 (Cmc21): volume 14.83 Å³/atom (150 K, diffraction).", "Measured on BaZnF4 (Cmc21): volume 14.72 Å³/atom (113 K, diffraction).", "Measured on BaZnF4 (Cmc21): volume 14.81 Å³/atom (100 K, diffraction)."], "notes_on_the_results": {"notes": ["Through its 8 F, Ba shares edges with 4 Ba, and corners with 8 Zn. Through its 4 F, Zn shares corners with 8 Ba.", "Another structure of this formula, a measured one (COD 2104455) in space group Cmc2_1, lies 102 meV per atom below the crystal. That structure has a formation energy of −3.408 eV per atom and 14.8 Å³ per atom, and is listed with 12 atoms in its primitive cell. On its own mesh of k-points, that structure's gap is 5.4 eV in r²SCAN.", "No moments survive from a start with parallel spins.", "The band gap is direct, at Γ."]}, "run_times": {"relaxation_and_ground_state": ["The learned potential PET-MAD, first guess at the structure, which DFT may not use (12 atoms): 7 s on 4 vCPUs (AMD EPYC).", "r²SCAN single point, 2 runs (12 atoms): 14 s (200 k-points) and 17 s (75 k-points, spin-polarised) on 4 vCPUs (Intel Xeon).", "r²SCAN relaxation (12 atoms, 75 k-points, 6 steps): 20 s on 4 vCPUs (Intel Xeon).", "r²SCAN single point with band energies, 2 runs (12 atoms, 75 k-points): 13 s (bands at 10 k-points) and 24 s (bands at 49 k-points) on 4 vCPUs (Intel Xeon).", "Together these used 6.3 vCPU-minutes."]}}